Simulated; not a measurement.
{"formula": "RbHgTaBr6", "space_group": "P-31c", "property": "relaxed structure and formation energy", "method": {"name": "r²SCAN+rVV10", "program": "our DFT code"}, "notes": ["The values with spin–orbit coupling rest on a further run, with no atom moved. All the others leave it out. In our tests on six compounds, our DFT code and VASP differed by 0.01 eV per atom on average in the coupling's effect on the formation energy.", "The hull is built from a list of measured and predicted phases of these elements, in the same method. Most of those were relaxed by a learned potential and then loosely by DFT, which in a few left the potential's cell as it was.", "In our tests the cohesive energies of 22 transition metals missed by 0.4 eV per atom on average, and a compound carries its elements' errors in proportion.", "Our list of phases has no other structure of this formula, so none was compared."], "caution": "Some of these results are doubtful; see the notes after them.", "structure": {"cell": {"a": 8.357, "c": 11.078}, "sites": [["Rb", "2c", "1/3", "2/3", 0.25], ["Hg", "2b", 0, 0, 0], ["Ta", "2d", "2/3", "1/3", 0.25], ["Br", "12i", 0.0873, 0.4198, 0.6186]], "relaxed_in": "r²SCAN+rVV10", "before_relaxation": {"source": "a calculated one from the Alexandria database", "space_group": "P-31c", "cell": {"a": 8.489, "c": 12.784}, "sites": [["Rb", "2c", "1/3", "2/3", 0.25], ["Hg", "2b", 0, 0, 0], ["Ta", "2d", "2/3", "1/3", 0.25], ["Br", "12i", 0.086, 0.4277, 0.6342]]}}, "values": {"formation_energy_eV_per_atom": -1.078, "energy_above_hull_meV_per_atom": 107, "cohesive_energy_eV_per_atom": 3.17, "band_gap_eV": 1.04, "gap_is_direct": false, "least_direct_gap_eV": 1.07, "density_g_per_cm3": 4.69, "volume_Å3_per_atom": 37.22, "magnetic_order": "none", "formation_energy_with_spin_orbit_eV_per_atom": -1.067, "band_gap_with_spin_orbit_eV": 0.98, "least_direct_gap_with_spin_orbit_eV": 1.0, "dimensions_of_bonding": 3, "is_polar": false, "nearest_neighbours_Å": {"Ta–Br": 2.52, "Hg–Br": 3.47, "Rb–Br": 3.53}, "neighbours": {"Rb": "6 Br at 3.53 Å", "Hg": "6 Br at 3.47 Å", "Ta": "6 Br at 2.52 Å [TaBr₆ octahedron]", "Br": "1 Ta at 2.52 Å, 1 Hg at 3.47 Å and 1 Rb at 3.53 Å"}, "lowest_mixture_of_other_formulas": [{"formula": "RbTaBr6", "space_group": "C2/c", "share_of_atoms": 0.889, "formation_energy_eV_per_atom": -1.334, "structure_is_from": "OQMD"}, {"formula": "Hg", "share_of_atoms": 0.111}], "energy_above_that_mixture_meV_per_atom": 107}, "notes_on_the_results": {"notes": ["DFT reaches this structure both by itself and after a learned potential has taken the relaxation's first steps. No distortion of lower symmetry was looked for, except any that an order of spins or orbitals brings, so the crystal may be unstable against one.", "Through its 6 Br, Hg shares corners with 6 Ta. Through its 6 Br, Ta shares corners with 6 Hg. That count leaves out Rb.", "The formation energy is relative to bcc Rb, solid Hg, bcc Ta and solid Br₂.", "No moments survive from a start with parallel spins.", "The band gap is indirect, from Γ to M. The least direct gap lies at Γ.", "At its size, the gap in r²SCAN+rVV10 is typically 20 to 40% too narrow, by our tests, and can be under half the real one."], "on_the_method": {"known_error": "On compounds with a large volume per atom in our tests, it missed measured formation enthalpies by 0.06 eV per atom and volumes by 1.7% on average. Its competing phases and elements may have used any of our builds. Put on one zero, their energies agreed within 0.13 meV per atom in nine of ten, but about one magnetic run in fifty ended in another state."}}, "run_times": {"relaxation_and_ground_state": ["The learned potential PET-MAD, first guess at the structure, which DFT may not use (18 atoms): 20 s on 4 vCPUs (AMD EPYC).", "Our DFT code, r²SCAN+rVV10 single point, 3 runs (18 atoms): from 14 s (12 k-points) to 35 s (18 k-points, spin-polarised) on 4 vCPUs (Intel Xeon), summing to 82 s.", "Our DFT code, r²SCAN+rVV10 relaxation, 4 runs (18 atoms): from 8 s (18 k-points, 7 steps) to 14 s (81 k-points, 2 steps) on 16 vCPUs, summing to 48 s.", "Our DFT code, r²SCAN+rVV10 single point with band energies, 2 runs (18 atoms, 18 k-points): 7 s (bands at 33 k-points) and 12 s (bands at 19 k-points) on 16 vCPUs.", "Our DFT code, r²SCAN+rVV10+SOC single point with band energies (18 atoms, 12 k-points, bands at 7 k-points): 17 s on 16 vCPUs (Intel Xeon).", "Together these used 29 vCPU-minutes."]}}